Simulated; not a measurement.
{"formula": "SrO2", "space_group": "C2/c", "property": "refractive index and optical absorption", "method": {"name": "r²SCAN by independent particles, moved to HSE06's gap, without excitons, local fields, phonons or spin–orbit coupling", "program": "dft", "known_error": "In our tests on 54 crystals with direct gaps over 1.2 eV, it missed the refractive index measured below the gap by 3% on average, while Abbe numbers were about a quarter too high, and absorption near the edge was often only half the measured."}, "notes": ["Local fields, which are strong in a molecule or a molecular ion, would lower the index most along its bonds, and can halve the birefringence.", "Coordinates of k are in the reciprocal axes of the conventional cell.", "The remaining notes are on the crystal's structure and ground state.", "The gap in r²SCAN is typically 20 to 30% too narrow, by our tests."], "structure": {"cell": {"a": 7.241, "b": 3.811, "c": 7.443, "beta": 118.89}, "sites": [["Sr", "4e", 0, 0.1621, 0.25], ["O", "8f", 0.2347, 0.1639, 0.082]], "relaxed_in": "r²SCAN", "starting_structure": "a calculated one from the Open Quantum Materials Database"}, "values": {"refractive_index_at_long_wavelengths": 1.72, "electronic_permittivity": 2.95, "refractive_index_at_589_nm": 1.74, "refractive_index_at_589_nm_by_polarisation": {"nearly perpendicular to the bc plane": 1.66, "along b": 1.7, "at 5° from c": 1.84}, "birefringence_at_long_wavelengths": 0.171, "birefringence_at_589_nm": 0.182, "abbe_number": 50, "onset_of_direct_absorption_at_1_per_μm_eV": 5.52, "onset_above_band_gap_eV": 0.42, "onset_of_direct_absorption_at_10_per_μm_eV": 5.73, "direct_absorption_at_589_nm_per_μm": 0, "efficiency_of_an_ideal_solar_cell_0.5_μm_thick_by_direct_absorption_percent": 0.0}, "ground_state": {"method": "r²SCAN", "program": "dft", "energy_above_hull_meV_per_atom": 6, "magnetic_order": "none"}, "notes_on_the_results": {"notes": ["Every transition is moved up by 1.53 eV, which makes the least direct gap 5.49 eV, as in HSE06. The band gap in HSE06 is 5.10 eV, and without phonons nothing is absorbed between the two.", "The transition across r²SCAN's least direct gap, at a point near k = (0, 0.14, 0), is weak: its Kane energy 2|p|²/m is 0.11 eV, as a mean over polarisations. No transition at that point up to 3.0 eV higher has a mean Kane energy of 1 eV.", "Some polarisation reaches 1 per μm at 5.49 eV, and at 5.68 eV all of them do, a spread of 0.18 eV. The first polarisation lies at 22° from c and the last at 58° from c, 80° apart.", "Up to 12 eV, the mean ε₂, smoothed, has peaks of 1.7 at 6.8 eV and 6.1 at 11.7 eV.", "The onsets share the error of HSE06's gap. In our tests on crystals other than halides to which it gave 4 to 6 eV, HSE06 missed 14 measured band gaps by 0.4 eV on average, nearly always too narrow, and 28 edges of absorption by as much, either way.", "The remaining notes are on the crystal's structure and ground state.", "The crystal lies 6 meV per atom above another structure of this formula, one from OQMD in space group C2/c too but with its atoms arranged differently."]}, "run_times": {"this_property": ["HSE06 single point with band energies (6 atoms, 64 k-points, bands at 8 k-points): 6 s on 16 vCPUs (AMD EPYC).", "r²SCAN single point with independent-particle optics, 2 runs (6 atoms, 192 k-points): 7 s (1 k-point for the optics, 22 empty bands) and 2.8 min (30 empty bands) on 4 vCPUs (AMD EPYC).", "Together these used 13 vCPU-minutes."]}}